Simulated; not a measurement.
{"material": "Pbam Ti₉Se₂(010) on P-3m1 PtTe₂(0001)", "family": "joints between two conductors", "design": {"substrate": "PtTe2", "film": "Ti9Se2", "fit": 1}, "method": "One abrupt interface between two stoichiometric slabs in vacuum, at 0 K, with the film strained to the substrate. Indices are on the axes of each space group's standard setting. Each crystal was relaxed beforehand in r²SCAN+rVV10 in VASP. The learned potential PET-MAD ranked its faces and endings, and with D3 chose the arrangement, and but for magnetic metals and some other magnets set the film's thinning and inner displacements and each slab's far face, which DFT holds as they are. r²SCAN+rVV10 in our DFT code (PAW, 480 eV, dipole correction) relaxed up to 6 Å on each side of the interface, and the same atoms of each slab alone, for up to three pairs of endings. The values are those of the pair with the highest work of separation less the cost of its two cuts, which is the potential's less what the bare slabs gain in DFT.", "check_against_measurements": {"summary": "The works were compared with published values for 30 pairs. The 6 pairs of solid elements, whose values rest on estimated surface energies, were 0.27 J/m² off (root mean square), but the 24 of a metal on a carbide, nitride or boride, mostly measured as liquid drops and then raised by 28% (the median by which the solid metals' calculated surface energies exceed their liquids' measured surface tensions), were 1.3 J/m² too high on average, and their differences hardly beat predicting none (1.15 against 1.26 J/m²). The work functions of 41 faces, nearly all of elements, were 0.31 eV off, and 0.11 eV too low on average. Works between other compounds, and the distance, are unchecked. About a fifth of the library was added after this comparison: most of its magnets, ordered alloys and semimetals, every crystal of over 24 atoms, and those with Pr, Nd or a noble gas.", "properties": {"work of separation": {"bar": "missed, with an error in a change of 1.18 J/m², against a bar of 0.45 and 1.44 for predicting no change", "least_change_taken_as_resolved": "1.45 J/m²"}, "contact potential": {"bar": "missed, with an error in a change of 0.41 eV, against a bar of 0.30 and 0.82 for predicting no change", "least_change_taken_as_resolved": "0.45 eV"}}}, "warnings": ["Nothing tests how far the two crystals would react in time, or whether this interface could be grown. Other faces, endings or oxygen contents can give very different values."], "caution": "Some of these results are doubtful; see the notes after them.", "substrate": {"formula": "PtTe2", "space_group": "P-3m1", "lattice_lengths_A": [4.042, 4.042, 5.304], "face": "(0001)", "cells_in_the_ending": 1, "outer_planes_before_relaxing": "Te, Pt at 1.4 Å, Te at 2.7 Å", "on_the_relaxed_bare_face": "each element's outermost atom lies at a depth of 0.0 Å for Te and 1.4 Å for Pt", "bare_work_function_eV": 4.5}, "film": {"formula": "Ti9Se2", "space_group": "Pbam", "lattice_lengths_A": [6.796, 15.381, 3.469], "face": "(010)", "cells_in_the_ending": 1, "outer_planes_before_relaxing": "TiSe, Ti at 1.1 Å, Ti at 2.0 Å, Ti at 2.4 Å", "on_the_relaxed_bare_face": "each element's outermost atom lies at a depth of 0.0 Å for Se and 0.4 Å for Ti", "note": "The lattice lengths are the unstrained crystal's, and the bare levels the strained film's.", "bare_work_function_eV": 4.09}, "fit": "4 cells of Ti₉Se₂(010) on 7 of PtTe₂(0001), with [001] along [1-100], in 99.1 Å² and 151 atoms; the film is strained by +4.1% and +0.9% in the plane and −2.2% along its normal", "values": {"work_of_separation_J_per_m2": 1.23, "shortest_distance_across_A": 2.69, "contact_potential_eV": -0.41}, "standard_errors": {}, "definitions": {"work_of_separation_J_per_m2": "The energy to part the interface into two relaxed slabs, with the film still strained.", "shortest_distance_across_A": "The shortest distance between an atom of the substrate and one of the film.", "contact_potential_eV": "The film's work function less the substrate's, on the bare faces that join."}, "search": ["the learned potential PET-MAD, with D3's dispersion, relaxed 32 placings, and has a work of separation of 1.42 J/m² for this one", "PtTe₂ ends, before relaxing and in one cell of its face, in Te, Pt at 1.4 Å, Te at 2.7 Å", "Ti₉Se₂ ends, before relaxing and in one cell of its face, in TiSe, Ti at 1.1 Å, Ti at 2.0 Å, Ti at 2.4 Å"], "other_endings": [], "bonding": "shortest distance across 2.69 Å (Ti–Te, the film's atom first); contacts within 1.17 times their covalent radii and 0.7 Å of both atoms' shortest: Ti–Te 12.1 per nm² at 2.69–3.15 Å", "structure": {"cell_A": [[0.0, 7.002, 0.0], [-14.149, -3.501, 0.0], [0.0, 0.0, 43.2]], "symbols": "Te Pt Te Te Pt Te Te Pt Te Te Pt Te Te Pt Te Te Pt Te Te Pt Te Te Pt Te Te Pt Te Te Pt Te Te Pt Te Te Pt Te Te Pt Te Te Pt Te Te Pt Te Te Pt Te Te Pt Te Te Pt Te Te Pt Te Te Pt Te Te Pt Te Ti Se Ti Ti Ti Ti Ti Ti Ti Se Ti Ti Se Ti Ti Ti Ti Ti Ti Ti Se Ti Ti Se Ti Ti Ti Ti Ti Ti Ti Se Ti Ti Se Ti Ti Ti Ti Ti Ti Ti Se Ti Ti Se Ti Ti Ti Ti Ti Ti Ti Se Ti Ti Se Ti Ti Ti Ti Ti Ti Ti Se Ti Ti Se Ti Ti Ti Ti Ti Ti Ti Se Ti Ti Se Ti Ti Ti Ti Ti Ti Ti Se Ti", "substrate_atoms": 63, "positions_from_the_learned_potential_A": [[-10.11, 1.16, 7.0], [-12.13, -0.0, 8.39], [-12.13, 2.33, 9.74], [-10.11, 1.17, 12.39], [-12.13, -0.0, 13.76], [-12.13, 2.33, 15.12], [-10.22, 1.22, 17.59], [-12.12, 0.01, 18.91], [-12.3, 2.45, 21.16], [-6.07, 1.16, 7.0], [-8.09, -0.0, 8.39], [-8.09, 2.33, 9.74], [-6.06, 1.17, 12.39], [-8.08, -0.0, 13.76], [-8.08, 2.33, 15.12], [-5.97, 1.05, 17.82], [-8.13, 0.01, 18.95], [-8.22, 2.32, 20.22], [-8.09, 4.66, 7.0], [-10.11, 3.5, 8.39], [-10.11, -1.17, 9.74], [-8.08, 4.67, 12.39], [-10.11, 3.5, 13.76], [-10.11, -1.17, 15.12], [-7.94, 4.75, 17.62], [-10.12, 3.53, 18.87], [-10.17, -1.18, 20.21], [-2.03, 1.16, 7.0], [-4.05, -0.0, 8.39], [-4.05, 2.33, 9.74], [-2.02, 1.17, 12.39], [-4.04, -0.0, 13.76], [-4.04, 2.33, 15.12], [-2.14, 1.18, 17.78], [-4.0, -0.07, 19.18], [-4.92, 2.37, 21.32], [-4.05, 4.66, 7.0], [-6.07, 3.5, 8.39], [-6.07, -1.17, 9.74], [-4.04, 4.67, 12.39], [-6.06, 3.5, 13.76], [-6.06, -1.17, 15.12], [-4.07, 4.49, 17.78], [-6.13, 3.45, 19.1], [-5.8, -1.27, 20.92], [-12.13, -2.34, 7.0], [-0.0, 7.0, 8.39], [-0.0, 2.33, 9.74], [-12.13, -2.33, 12.39], [0.0, 0.0, 13.76], [-0.0, 2.33, 15.12], [-12.14, -2.42, 17.59], [-14.12, -3.48, 19.01], [-14.08, -1.13, 20.37], [-0.0, 4.66, 7.0], [-2.02, 3.5, 8.39], [-2.03, 5.83, 9.74], [-14.15, 1.17, 12.39], [-2.02, 3.5, 13.76], [-2.02, 5.83, 15.12], [-14.03, 1.26, 17.6], [-1.94, 3.49, 18.96], [-1.9, 5.76, 20.27], [-10.91, 2.39, 35.96], [-5.84, 4.14, 36.2], [-8.69, 4.14, 35.31], [-6.63, 2.39, 34.47], [-11.37, 4.14, 33.96], [-9.39, 2.39, 33.4], [-7.5, 4.14, 32.47], [-12.31, 2.38, 32.06], [-10.23, 4.12, 31.24], [-12.94, -2.87, 30.31], [-7.93, 2.4, 30.15], [-11.47, 2.4, 28.92], [-9.4, 4.13, 28.76], [-6.69, 4.13, 27.83], [-8.79, 2.38, 27.02], [-11.09, 4.13, 26.64], [-12.89, 2.37, 25.49], [-7.82, 4.12, 25.16], [-10.21, 2.39, 24.64], [-12.23, -2.85, 23.41], [-9.38, 4.14, 22.99], [-7.39, 2.39, 22.9], [-3.84, 2.39, 35.96], [-12.92, 0.64, 36.2], [-1.62, 4.14, 35.31], [-13.7, -1.11, 34.47], [-4.29, 4.14, 33.96], [-2.32, 2.39, 33.4], [-0.42, 4.14, 32.47], [-5.23, 2.38, 32.06], [-3.15, 4.12, 31.24], [-5.87, 4.13, 30.31], [-0.85, 2.4, 30.15], [-4.39, 2.4, 28.92], [-2.33, 4.13, 28.76], [-13.76, 0.63, 27.83], [-1.7, 2.38, 27.01], [-4.01, 4.12, 26.65], [-5.83, 2.38, 25.49], [-0.73, 4.16, 25.15], [-3.14, 2.37, 24.65], [-5.14, 4.22, 23.37], [-2.33, 4.13, 23.02], [-0.39, 2.39, 23.04], [-10.91, -1.12, 35.96], [-5.84, 0.64, 36.2], [-8.69, 0.64, 35.31], [-6.63, -1.11, 34.47], [-11.37, 0.63, 33.96], [-9.39, -1.11, 33.4], [-7.5, 0.64, 32.47], [-12.31, -1.12, 32.06], [-10.23, 0.62, 31.24], [-12.94, 0.63, 30.31], [-7.93, -1.1, 30.15], [-11.47, -1.1, 28.92], [-9.4, 0.63, 28.76], [-6.69, 0.63, 27.83], [-8.78, -1.12, 27.02], [-11.08, 0.64, 26.65], [-12.88, -1.1, 25.48], [-7.82, 0.64, 25.14], [-10.18, -1.1, 24.66], [-12.24, 0.63, 23.36], [-9.41, 0.65, 22.98], [-7.48, -1.09, 22.97], [-3.84, 5.89, 35.96], [-12.92, -2.86, 36.2], [-1.62, 0.64, 35.31], [-13.7, 2.39, 34.47], [-4.29, 0.63, 33.96], [-2.32, 5.89, 33.4], [-0.42, 0.64, 32.47], [-5.23, -1.12, 32.06], [-3.15, 0.62, 31.24], [-5.87, 0.63, 30.31], [-0.85, 5.9, 30.15], [-4.39, 5.9, 28.92], [-2.33, 0.63, 28.76], [-13.76, -2.87, 27.83], [-1.71, 5.89, 27.03], [-4.02, 0.65, 26.65], [-5.82, -1.12, 25.52], [-0.73, 0.61, 25.13], [-3.1, 5.9, 24.67], [-5.17, 0.54, 23.38], [-2.32, 0.64, 22.98], [-0.4, 5.9, 22.8]], "relaxed_positions_A": [[-10.11, 1.16, 7.0], [-12.13, -0.0, 8.39], [-12.13, 2.33, 9.74], [-10.11, 1.17, 12.39], [-12.13, 0.0, 13.76], [-12.13, 2.33, 15.12], [-10.19, 1.22, 17.55], [-12.1, -0.03, 18.83], [-12.39, 2.5, 21.28], [-6.07, 1.16, 7.0], [-8.09, -0.0, 8.39], [-8.09, 2.33, 9.74], [-6.06, 1.17, 12.39], [-8.08, 0.0, 13.76], [-8.08, 2.33, 15.12], [-5.94, 1.05, 17.8], [-8.1, 0.0, 18.92], [-8.21, 2.33, 20.22], [-8.09, 4.66, 7.0], [-10.11, 3.5, 8.39], [-10.11, -1.17, 9.74], [-8.08, 4.67, 12.39], [-10.11, 3.5, 13.76], [-10.11, -1.17, 15.12], [-7.88, 4.75, 17.58], [-10.09, 3.54, 18.8], [-10.15, -1.19, 20.15], [-2.03, 1.16, 7.0], [-4.05, -0.0, 8.39], [-4.05, 2.33, 9.74], [-2.02, 1.17, 12.39], [-4.04, 0.0, 13.76], [-4.04, 2.33, 15.12], [-2.11, 1.2, 17.79], [-3.97, -0.1, 19.14], [-4.93, 2.48, 21.33], [-4.05, 4.66, 7.0], [-6.07, 3.5, 8.39], [-6.07, -1.17, 9.74], [-4.04, 4.67, 12.39], [-6.06, 3.5, 13.76], [-6.06, -1.17, 15.12], [-4.03, 4.47, 17.8], [-6.12, 3.44, 19.07], [-5.9, -1.2, 20.86], [-12.13, -2.34, 7.0], [-0.0, 7.0, 8.39], [-0.0, 2.33, 9.74], [-12.13, -2.33, 12.39], [0.0, 0.0, 13.76], [0.0, 2.33, 15.12], [-12.13, -2.45, 17.54], [-14.1, -3.51, 18.95], [-14.03, -1.15, 20.37], [-0.0, 4.66, 7.0], [-2.02, 3.5, 8.39], [-2.03, 5.83, 9.74], [-14.15, 1.17, 12.39], [-2.02, 3.5, 13.76], [-2.02, 5.83, 15.12], [-14.02, 1.23, 17.57], [-1.9, 3.49, 18.98], [-1.86, 5.78, 20.28], [-10.97, 2.41, 36.03], [-5.9, 4.16, 36.27], [-8.75, 4.16, 35.38], [-6.69, 2.41, 34.53], [-11.42, 4.16, 34.03], [-9.45, 2.41, 33.47], [-7.56, 4.16, 32.54], [-12.36, 2.41, 32.13], [-10.29, 4.15, 31.31], [-13.0, -2.84, 30.38], [-7.98, 2.42, 30.22], [-11.53, 2.42, 28.99], [-9.46, 4.16, 28.83], [-6.75, 4.16, 27.89], [-8.82, 2.41, 27.06], [-11.15, 4.18, 26.67], [-12.88, 2.4, 25.64], [-7.84, 4.16, 25.26], [-10.25, 2.41, 24.68], [-12.35, -2.87, 23.54], [-9.37, 4.17, 23.03], [-7.4, 2.42, 22.96], [-3.89, 2.41, 36.03], [-12.97, 0.66, 36.27], [-1.68, 4.16, 35.38], [-13.76, -1.09, 34.53], [-4.35, 4.16, 34.03], [-2.37, 2.41, 33.47], [-0.48, 4.16, 32.54], [-5.29, 2.41, 32.13], [-3.21, 4.15, 31.31], [-5.92, 4.16, 30.38], [-0.91, 2.42, 30.22], [-4.45, 2.42, 28.99], [-2.38, 4.16, 28.83], [-13.82, 0.66, 27.89], [-1.72, 2.4, 27.04], [-4.1, 4.16, 26.66], [-5.86, 2.4, 25.54], [-0.73, 4.17, 25.2], [-3.19, 2.39, 24.72], [-5.17, 4.24, 23.43], [-2.38, 4.15, 23.06], [-0.45, 2.43, 23.07], [-10.97, -1.09, 36.03], [-5.9, 0.66, 36.27], [-8.75, 0.66, 35.38], [-6.69, -1.09, 34.53], [-11.42, 0.66, 34.03], [-9.45, -1.09, 33.47], [-7.56, 0.66, 32.54], [-12.36, -1.09, 32.13], [-10.29, 0.65, 31.31], [-13.0, 0.66, 30.38], [-7.98, -1.08, 30.22], [-11.53, -1.08, 28.99], [-9.46, 0.66, 28.83], [-6.75, 0.66, 27.89], [-8.8, -1.09, 27.07], [-11.14, 0.66, 26.69], [-12.89, -1.07, 25.57], [-7.86, 0.67, 25.25], [-10.24, -1.08, 24.71], [-12.37, 0.7, 23.49], [-9.41, 0.66, 23.0], [-7.44, -1.06, 23.07], [-3.89, 5.91, 36.03], [-12.97, -2.84, 36.27], [-1.68, 0.66, 35.38], [-13.76, 2.41, 34.53], [-4.35, 0.66, 34.03], [-2.37, 5.91, 33.47], [-0.48, 0.66, 32.54], [-5.29, -1.09, 32.13], [-3.21, 0.65, 31.31], [-5.92, 0.66, 30.38], [-0.91, 5.92, 30.22], [-4.45, 5.92, 28.99], [-2.38, 0.66, 28.83], [-13.82, -2.84, 27.89], [-1.72, 5.91, 27.05], [-4.1, 0.67, 26.68], [-5.84, -1.06, 25.54], [-0.71, 0.65, 25.18], [-3.15, 5.93, 24.71], [-5.18, 0.59, 23.35], [-2.37, 0.67, 22.99], [-0.5, 5.9, 22.89]], "largest_force_eV_per_A": 0.062}, "notes_on_the_results": {"warnings": ["The joined cell has rearranged, moving an atom of Te in PtTe₂ by 1.3 Å, and another search could end elsewhere.", "The crystals have begun to react or mix, and the values include that. These atoms have lost at least half of their shortest bonds to their own crystal, and are bonded to the other: 2 Te of PtTe₂ (from Pt to Ti)."]}, "run_times": ["structure search with the learned potential PET-MAD and D3 (151 atoms): 240 s on 16 vCPUs (Intel Xeon).", "r²SCAN+rVV10 relaxation of a slab in our DFT code, 3 runs (63 to 151 atoms): 35 to 1,163 s each on 16 vCPUs (AMD EPYC, Intel Xeon).", "r²SCAN+rVV10 single point of a slab in our DFT code, 3 runs (63 to 151 atoms): 46 to 707 s each on 16 vCPUs (AMD EPYC, Intel Xeon)."]}